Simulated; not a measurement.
{"molecule": "ZrCl2(OtBu)", "what": "The cross section and rate for the ionisation of (tert-butoxo)dichlorozirconium by electrons, with its polarisability, in the gas", "formula": "C4H9Cl2OZr", "ligands": {"OtBu": "tert-butoxo"}, "about": "Each species is calculated as one molecule in vacuum, in its lowest form found. Molecules are chosen to fill series, and some have never been made.", "series": ["The ions of MCl2(OtBu), in the gas", "The ions of ZrCl2X, in the gas", "The ions of ZrClₙ(OtBu), in the gas", "The ions of ZrCl₃₋ₙ(OtBu)ₙ, in the gas"], "method": {"structure": "The lowest form found of the neutral, a doublet, from starts that the learned potential OrbMol-v2 proposed. It was relaxed in ωB97X-D3(BJ), in PySCF.", "cross_section": "The binary-encounter-Bethe (BEB) model of Kim and Rudd (Phys. Rev. A 50, 3954), a formula with no fitted constant, on the binding and kinetic energies of Hartree–Fock orbitals from PySCF 2.15.1. Those are in def2-TZVP. The level with the largest share (99%) of the orbital that ωB97X-D3(BJ)'s ion lacks is moved to ωB97M-V's vertical ionisation energy, as is any that lies above that, and the others keep Hartree–Fock's energies, which are often too deep. The rates depend strongly on those levels, so they're rougher than the peak. It's the total over all the ions that a collision gives, but leaves out excitation followed by autoionisation. Orbitals of like energies are listed together. Atoms beyond Ne have that basis uncontracted, and SBKJC core potentials, after Huo and Kim (Chem. Phys. Lett. 319, 576). Ionisation from those cores is left out.", "on_G₀W₀'s_levels": "The same sum, on ωB97X-D3(BJ)'s orbitals in that basis, with their binding energies from PySCF's G₀W₀ (density-fitted, by analytic continuation), and with no level moved. Each estimates a band of the photoelectron spectrum, without spin–orbit coupling, though beyond about 20 eV a real band often breaks up into satellites. Levels that DFT puts deeper than 40 eV only keep DFT's energies, and are marked so. A level's make-up is Löwdin's, in the free atoms' orbitals. Each spin has levels of its own, which only roughly stand for the ion's multiplets.", "dipole_and_polarisability": "ωB97M-V without its VV10 term, in PySCF, with all electrons in x2c-TZVPPall and diffuse functions. The polarisability is the electronic part alone, from the dipole in small static fields."}, "checks_against_measurements": ["On 1 measured peak cross section of a transition metal's compound, BEB on Hartree–Fock's levels is off by 0.30 Å² (2.0%), but that is too few to judge. BEB on G₀W₀'s levels is off by 9.7%.", "The rates, and the cross sections away from the peak, aren't checked.", "On 23 measured first photoelectron bands of transition metals' compounds (mostly closed shells), G₀W₀ is off by a mean of 0.25 eV (2.6%) and at most 0.7 eV, which passes the limit of 5% that was set beforehand. Their deeper levels aren't checked.", "On 16 measured polarisabilities (of hydrides, halides, three metallocenes and OsO4), ωB97M-V is off by a mean of 0.31 Å³ (3.6%), which passes the limit of 6% that was set beforehand, as do its trends. It had no case like this one, so this counts as unchecked."], "vertical_ionisation_energy_eV": {"ωB97M-V": 7.2, "PBE0-D3(BJ)": 7.17, "r²SCAN-D4": 7.13, "B2GP-PLYP-D3(BJ)": 7.12}, "Hartree–Fock_orbitals_[binding_eV,kinetic_eV,electrons]": [[8.7, 30.8, 1, "moved to the ionisation energy"], [12.2, 37.5, 3], [12.4, 37.1, 1], [12.5, 30.9, 4], [12.6, 22.4, 4], [13.3, 28.0, 2], [13.9, 25.0, 2], [14.2, 36.1, 4], [14.3, 28.5, 2], [14.8, 38.3, 2], [15.5, 30.4, 4], [17.3, 32.2, 4], [17.8, 36.2, 2], [21.1, 45.2, 2], [25.8, 34.9, 4], [28.5, 16.5, 2], [28.7, 19.9, 2], [29.1, 38.6, 2], [35.8, 67.1, 2], [40.9, 42.1, 1], [41.9, 39.9, 1], [42.9, 41.2, 4], [69.5, 27.7, 2], [306.1, 435.9, 8], [559.5, 794.4, 2]], "BEB_cross_section_Å²": {"8 eV": 0.118, "10 eV": 0.417, "12 eV": 0.672, "15 eV": 2.54, "20 eV": 7.41, "30 eV": 14.3, "50 eV": 20.2, "70 eV": 21.5, "100 eV": 21.1, "200 eV": 16.8, "500 eV": 9.9, "1000 eV": 6.01}, "its_peak": {"eV": 76, "Å²": 21.6}, "BEB_rate_coefficient_for_Maxwellian_electrons_m³_per_s": {"kT = 2 eV": {"value": 6.1e-16, "with_the_methods'_highest_and_lowest_ionisation_energies": [6.1e-16, 6.3e-16]}, "kT = 3 eV": {"value": 4.2e-15, "with_the_methods'_highest_and_lowest_ionisation_energies": [4.2e-15, 4.3e-15]}, "kT = 5 eV": {"value": 2.7e-14, "with_the_methods'_highest_and_lowest_ionisation_energies": [2.7e-14, 2.7e-14]}, "kT = 10 eV": {"value": 1.4e-13, "with_the_methods'_highest_and_lowest_ionisation_energies": [1.4e-13, 1.4e-13]}}, "on_G₀W₀'s_levels": {"G₀W₀_levels_[binding_eV,kinetic_eV,electrons,make-up]": [[7.3, 29.9, 1, "70% Zr 4d, 26% Zr 5s"], [11.1, 44.7, 3, "38% O 2p, 30% Cl 3p"], [11.3, 44.6, 1, "37% O 2p, 29% C 2p"], [11.7, 27.3, 4, "79% Cl 3p"], [11.8, 22.9, 4, "90% Cl 3p"], [12.5, 29.1, 2, "56% Cl 3p, 26% C 2p"], [12.9, 25.0, 2, "82% Cl 3p"], [13.2, 36.2, 4, "43% C 2p, 27% H 1s"], [13.6, 29.2, 2, "57% C 2p, 41% H 1s"], [13.9, 39.6, 2, "44% C 2p, 26% H 1s"], [14.5, 30.1, 4, "54% C 2p, 30% H 1s"], [15.9, 31.3, 4, "60% C 2p, 21% H 1s"], [16.4, 36.5, 2, "52% C 2p"], [18.9, 47.2, 2, "24% O 2p, 22% C 2s"], [22.9, 35.8, 4, "47% C 2s, 31% H 1s"], [23.9, 16.4, 2, "93% Cl 3s"], [24.3, 22.0, 2, "70% Cl 3s"], [25.1, 38.6, 2, "40% C 2s"], [30.4, 67.6, 2, "55% O 2s"], [37.1, 40.8, 2, "98% Zr 4p"], [37.9, 40.7, 4, "94% Zr 4p"], [61.4, 27.8, 2, "98% Zr 4s", "DFT's"], [280.2, 435.5, 8, "99% C 1s", "DFT's"], [523.4, 793.8, 2, "100% O 1s", "DFT's"]], "BEB_cross_section_Å²": {"8 eV": 0.106, "10 eV": 0.404, "12 eV": 0.902, "15 eV": 3.77, "20 eV": 9.44, "30 eV": 17.2, "50 eV": 23.4, "70 eV": 24.6, "100 eV": 23.8, "200 eV": 18.8, "500 eV": 11.0, "1000 eV": 6.62}, "its_peak": {"eV": 72, "Å²": 24.6}, "BEB_rate_coefficient_for_Maxwellian_electrons_m³_per_s": {"kT = 2 eV": 7.6e-16, "kT = 3 eV": 5.4e-15, "kT = 5 eV": 3.4e-14, "kT = 10 eV": 1.7e-13}, "agreement": "Its first level, at 7.28 eV, is 1% above ωB97M-V's vertical ionisation energy. Its peak is 14% above that on Hartree–Fock's levels, and its rate at kT = 3 eV is 30% above theirs."}, "in_ωB97M-V": {"dipole_moment_D": 3.84, "mean_polarisability_Å³": 19.2}, "atoms_in_ωB97X-D3(BJ)_Å": "Zr 0.000 0.000 0.000; Cl -1.175 -1.677 1.176; Cl -0.428 2.315 0.190; C 2.021 -2.343 -2.597; C 2.409 -0.968 -2.053; C 2.503 0.068 -3.174; C 3.707 -1.035 -1.249; O 1.373 -0.547 -1.161; H 2.790 -2.717 -3.290; H 1.913 -3.064 -1.772; H 1.064 -2.285 -3.138; H 1.547 0.132 -3.716; H 3.292 -0.207 -3.890; H 2.738 1.060 -2.759; H 4.542 -1.355 -1.890; H 3.949 -0.047 -0.829; H 3.608 -1.754 -0.421", "run_times": ["ωB97X-D3(BJ) relaxations of a neutral species, with its vibrations, and its single points in four functionals and with spin–orbit coupling, and its ions at that structure, its Hartree–Fock orbitals and its dipole in small fields, in PySCF (17 atoms): 1,947 s on 8 vCPUs (AMD EPYC).", "ωB97X-D3(BJ) single points of a neutral and its cation, with the neutral's Hartree–Fock orbitals and G0W0 levels, in PySCF (17 atoms): 304 s on 8 vCPUs (Intel Xeon)."]}